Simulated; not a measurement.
{"material": "amorphous Si₈₀Zn₁₂P₈ oxide", "nominal_atomic_percent": {"O": 65.75, "P": 2.74, "Si": 27.4, "Zn": 4.11}, "how_its_cells_were_made": "The learned potential PET-MAD-S 1.6 cooled 6 melts of about 100 atoms (starting temperature 4200 to 4500 K) at 91 to 99 K/ps, with its pressure corrected to DFT's, to 45% of their starting temperature, and then to 300 K in a few ps. VASP, in r²SCAN+rVV10 without spin, then relaxed each glass's atoms and volume at 0 K. Springs kept the hot anions from pairing. So fast a quench leaves more disorder than a real glass has, and the composition may really crystallise or unmix.", "cell": "Number 1 of 6. One cell's values scatter about the glass's.", "atoms_in_the_cell": {"O": 65, "P": 2, "Si": 28, "Zn": 4}, "structure": {"method": "A learned potential's quench, last relaxed in r²SCAN+rVV10 by our DFT code.", "cubic_cell_side_angstrom": 11.165, "positions_angstrom": {"O": [[7.34, 3.61, 4.3], [6.2, 0.39, 10.54], [1.41, 7.95, 0.91], [10.99, 3.6, 10.48], [4.28, 4.5, 9.38], [9.88, 0.52, 5.96], [7.0, 8.97, 2.87], [10.45, 8.7, 10.49], [9.57, 2.03, 2.25], [8.24, 0.28, 9.05], [7.16, 8.5, 5.49], [5.6, 0.62, 3.84], [1.49, 1.52, 10.34], [3.68, 0.57, 5.61], [5.79, 9.34, 9.2], [6.66, 5.16, 10.41], [9.4, 4.42, 8.6], [2.03, 4.01, 4.88], [1.33, 7.67, 7.09], [1.57, 1.76, 6.11], [8.35, 7.24, 9.77], [5.71, 9.28, 0.7], [4.43, 2.91, 4.71], [0.04, 2.55, 4.11], [9.04, 5.18, 0.06], [3.8, 10.55, 10.55], [5.09, 7.33, 2.5], [4.98, 7.01, 9.96], [4.45, 5.3, 0.74], [3.24, 3.58, 2.43], [0.95, 1.42, 1.8], [2.08, 10.85, 7.43], [2.0, 5.73, 1.97], [10.64, 6.71, 5.57], [10.88, 1.88, 8.45], [1.14, 10.37, 0.28], [10.19, 5.05, 3.46], [10.91, 3.7, 6.41], [4.65, 7.79, 5.12], [8.1, 11.15, 1.49], [10.95, 11.15, 3.62], [0.15, 7.36, 3.1], [8.65, 4.94, 6.16], [3.68, 8.21, 8.03], [6.6, 2.2, 8.88], [10.8, 6.26, 9.67], [6.07, 1.44, 6.33], [10.03, 8.08, 7.86], [3.46, 1.66, 7.89], [7.24, 7.07, 1.0], [8.83, 7.33, 3.78], [10.26, 0.77, 0.09], [8.79, 10.02, 4.24], [1.66, 8.64, 9.54], [2.33, 6.15, 9.03], [6.48, 6.01, 5.18], [8.02, 2.0, 10.95], [10.93, 9.28, 5.62], [6.32, 3.98, 6.81], [2.32, 4.26, 11.04], [6.0, 7.31, 7.47], [3.97, 5.5, 4.04], [1.73, 3.61, 8.66], [2.7, 7.79, 3.33], [8.46, 2.53, 7.09]], "P": [[2.71, 0.91, 6.79], [7.3, 1.17, 9.82]], "Si": [[5.0, 1.41, 5.06], [0.69, 0.72, 0.36], [11.0, 1.45, 2.98], [11.02, 7.95, 6.54], [5.14, 7.97, 8.66], [8.0, 8.63, 4.13], [6.81, 2.52, 7.26], [8.95, 1.17, 0.93], [1.54, 7.23, 2.34], [5.32, 10.14, 10.54], [0.85, 8.89, 10.91], [0.86, 3.04, 5.43], [7.17, 4.62, 5.54], [3.01, 4.7, 1.27], [2.65, 4.64, 9.49], [4.09, 7.09, 3.76], [7.8, 6.2, 10.92], [10.18, 10.54, 4.95], [3.42, 3.98, 4.02], [9.45, 3.88, 7.08], [0.65, 2.64, 9.42], [2.23, 7.64, 8.42], [10.25, 6.53, 3.99], [10.08, 4.84, 10.01], [5.08, 5.46, 10.42], [6.04, 7.4, 5.86], [9.9, 7.61, 9.41], [6.23, 8.12, 1.7]], "Zn": [[8.98, 3.71, 3.45], [6.94, 11.11, 2.89], [9.57, 0.77, 7.74], [2.87, 0.22, 9.21]]}}, "density": {"method": "The volume that VASP's r²SCAN+rVV10 gave after the learned potential's quench.", "known_error": "It was 4% from the measured density (root mean square) in 45 oxide glasses and dense films.", "g_per_cm3": 2.56}, "thermal_conductivity": {"method": "Calculated by the harmonic theory of Allen and Feldman, in r²SCAN+rVV10 without spin, by our plane-wave PAW DFT code. That relaxed the cell's atoms again at its volume, to 0.003 eV/Å, and found its force constants by perturbation theory, at 500 eV and Γ. They were interpolated to 4×4×4 wavevectors, with the long-ranged forces of the Born charges. A mode's diffusivity sums its couplings to the others by the heat flux, and we gave that sum's delta function a Gaussian's standard deviation of 1.5 meV, which is four spacings of the lower half of the modes. The modes have Bose–Einstein statistics, and the structure is frozen at every temperature. Anharmonicity, the long free paths of sound waves, any electrons' heat and a film's interfaces are left out.", "known_error": "It usually reads low, and it failed its check on films. For about 55 bulk oxide glasses at room temperature, it gave a median 0.8 of the measured value, and 0.65 to 1.1 for eight in ten. About a quarter of those were measured as diffusivities, which we multiplied by our own heat capacities. For 19 oxide and nitride films the median was 0.8 too, but that range was 0.5 to 1.6, and it predicted the changes between one laboratory's films no better than assuming none. In–Zn and In–Ga–Zn oxides read 0.45 to 0.75, and no oxide of Hf or Zr could be checked. Other temperatures are nearly unchecked, and the cold values can be much lower still, as Si₃N₄'s was at 100 K.", "at_300_k_w_per_m_k": 0.83, "along_x_y_and_z_at_300_k_w_per_m_k": [0.896, 0.656, 0.939], "by_temperature_w_per_m_k": {"100 K": 0.417, "150 K": 0.576, "200 K": 0.687, "250 K": 0.768, "300 K": 0.83, "400 K": 0.918, "500 K": 0.975, "600 K": 1.01}}, "dielectric_response": {"method": "Perturbation theory in r²SCAN+rVV10 by our DFT code, on a shifted 2×2×2 mesh, with the ions' part from the harmonic modes at Γ. One soft mode can dominate that part in a cell.", "known_error": "These weren't themselves checked against measurements. In 356 oxide cells both constants were a median 2% above those of a method in VASP, whose static constant erred by about 25% against measured oxides. That one was 1.6 to 1.8 times too high for five of nine films with much La or Zr, and only 0.4 to 0.6 of the four highest measured constants, those of Nb₂O₅, SrTa₂O₆, LaLuO₃ and a bismuth borate.", "electronic_dielectric_constant": 2.3, "static_dielectric_constant": 4.72, "mean_born_charges_e": {"O": -1.62, "P": 3.4, "Si": 3.24, "Zn": 1.93}}, "run_times": ["r²SCAN+rVV10 relaxation, perturbation theory with a field and Allen–Feldman sums in our DFT code (99 atoms): 378 s on 16 vCPUs (AMD EPYC)."]}